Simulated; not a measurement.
{"formula": "CsAuI3", "space_group": "I4/mmm", "property": "the band gap in LAK, TASK, mTASK or HLE17, semilocal stand-ins for a hybrid", "method": {"name": "a meta-GGA made for gaps, starting from the crystal as relaxed in r²SCAN+rVV10", "program": "VASP 6.6.1", "settings": {"functional": "mTASK"}, "run_in": "mTASK", "in_general": "Each meta-GGA is self-consistent on the ground state's structure and magnetic order, without spin–orbit coupling. In our tests against measured gaps, mean errors for s–p semiconductors and wide-gap insulators were: TASK +0.1 and −0.5 eV, mTASK +0.4 and +0.5, LAK −0.2 and −2.4, HLE17 −0.3 and −1.7, and r²SCAN −0.6 and −2.5. All were low for oxides with empty d shells, and TASK averaged −0.7 in oxides and fluorides. VASP gives the levels, and our own scripts find the band edges. Any check in GPAW calls Libxc through a wrapper of our own for LAK and HLE17, and makes some of its PAW files afresh."}, "structure": {"cell": {"a": 8.216, "c": 11.992}, "sites": [["Cs", "4d", 0, 0.5, 0.25], ["Au", "2a", 0, 0, 0], ["Au", "2b", 0, 0, 0.5], ["I", "4e", 0, 0, 0.2183], ["I", "8h", 0.2689, 0.2689, 0]], "relaxed_in": "r²SCAN+rVV10", "starting_structure": "a measured one from the Crystallography Open Database"}, "values": {"band_gap_in_mTASK_in_eV": 0.64, "excess_of_the_least_direct_gap_over_the_band_gap_in_mTASK_in_eV": 0.02}, "notes_on_the_results": {"notes": ["Band gap in mTASK, by VASP, on the structure that r²SCAN+rVV10 gave: 0.64 eV, indirect, from a point near k = (0.43, 0, 0.02) to a point near k = (0.49, 0, 0.08). At their nearest, the two edges' k-points lie 0.06 Å⁻¹ apart. The least direct gap is 0.66 eV, at a point near k = (0.46, 0, 0). Here k is in the reciprocal axes of the conventional cell.", "Band gap in r²SCAN+rVV10 itself, by our DFT code in the ground state: 0.54 eV, indirect, from a point near k = (0.41, 0, 0.03) to a point near k = (0.49, 0, 0.01)."]}, "run_times": {"this_calculation": ["VASP, mTASK ground state and band-edge search (10 atoms, 75 k-points): 9.2 min on 16 vCPUs (Intel Xeon)."]}}